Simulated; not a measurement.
{"formula": "YMo2Al4", "space_group": "I4/mmm", "property": "relaxed structure and formation energy", "method": {"name": "r²SCAN", "program": "dft", "known_error": "On alloys and other crystals with few anions or none in our tests, it missed measured formation enthalpies by 0.05 eV per atom and volumes by 1.5% on average. Its competing phases and elements may have used any of our builds. Put on one zero, their energies agreed within 0.13 meV per atom in nine of ten, but about one magnetic run in fifty ended in another state."}, "notes": ["A learned potential took the relaxation's first steps, and DFT finished it. No distortion of lower symmetry was looked for, except any that an order of spins or orbitals brings, so the crystal may be unstable against one.", "The hull is built from a list of measured and predicted phases of these elements, in the same method. Most of those were relaxed by a learned potential and then loosely by DFT, which in a few left the potential's cell as it was.", "In our tests the cohesive energies of 22 transition metals missed by 0.4 eV per atom on average, and a compound carries its elements' errors in proportion.", "The states at the Fermi level are averaged over about 0.1 eV.", "The formation energy is relative to hcp Y (ferromagnetic in r²SCAN, unlike the real metal; the moments lower that metal by about 40 meV per Y atom), bcc Mo and fcc Al.", "Our list of phases has no other structure of this formula, so none was compared."], "values": {"formation_energy_eV_per_atom": -0.421, "energy_above_hull_meV_per_atom": 9, "cohesive_energy_eV_per_atom": 4.67, "band_gap_eV": 0.0, "states_at_fermi_level_per_eV_per_atom": 0.45, "unenhanced_sommerfeld_coefficient_mJ_per_K2_per_mol_of_atoms": 1.05, "density_g_per_cm3": 5.36, "volume_Å3_per_atom": 17.2, "magnetic_order": "none", "dimensions_of_bonding": 3, "is_polar": false, "nearest_neighbours_Å": {"Al–Al": 2.61, "Mo–Mo": 2.67, "Y–Al": 2.91}, "neighbours": {"Y": "12 Al (4 at 2.91 and 8 at 3.24 Å)", "Mo": "2 Mo at 2.67 Å and 8 Al at 2.78 Å", "Al": "4 Al (2 at 2.61 and 2 at 2.87 Å), 4 Mo at 2.78 Å and 3 Y (1 at 2.91 and 2 at 3.24 Å)"}, "shortest_distances_of_other_pairs_Å": {"Y–Mo": 3.61}, "lowest_mixture_of_other_formulas": [{"formula": "YAl2", "space_group": "Fd-3m", "share_of_atoms": 0.429, "formation_energy_eV_per_atom": -0.581, "structure_is_from": "the Materials Project"}, {"formula": "Mo3Al8", "space_group": "C2/m", "share_of_atoms": 0.299, "formation_energy_eV_per_atom": -0.372, "structure_is_from": "the Materials Project"}, {"formula": "Mo3Al", "space_group": "Pm-3n", "share_of_atoms": 0.272, "formation_energy_eV_per_atom": -0.257, "structure_is_from": "the Materials Project"}], "energy_above_that_mixture_meV_per_atom": 9}, "structure": {"cell": {"a": 6.717, "c": 5.337}, "sites": [["Y", "2a", 0, 0, 0], ["Mo", "4d", 0, 0.5, 0.25], ["Al", "8h", 0.306, 0.306, 0]], "relaxed_in": "r²SCAN", "before_relaxation": {"source": "a calculated one, made by putting other elements into a structure from the Materials Project or the Crystallography Open Database and relaxing it with the learned potential PET-OMat", "space_group": "I4/mmm", "cell": {"a": 6.743, "c": 5.346}, "sites": [["Y", "2a", 0, 0, 0], ["Mo", "4d", 0, 0.5, 0.25], ["Al", "8h", 0.3049, 0.3049, 0]]}}, "notes_on_the_results": {"notes": ["The relaxed crystal is itself among the listed phases, one built by analogy.", "No lower state came from starting with parallel or opposed spins. The first, coarse run had moments, which died in the relaxation."]}, "run_times": {"relaxation_and_ground_state": ["The learned potential PET-MAD, first guess at the structure, which DFT may not use (7 atoms): 9 s on 4 vCPUs (Intel Xeon).", "r²SCAN single point, 10 runs: from 6 s (7 atoms, 256 k-points, light settings) to 24 s (14 atoms, 128 k-points, spin-polarised, light settings) on 4 vCPUs (AMD EPYC), summing to 1.9 min.", "r²SCAN single point (14 atoms, 128 k-points, spin-polarised, light settings): 8 s on 16 vCPUs (AMD EPYC).", "r²SCAN relaxation, 2 runs (7 atoms, 7×7×7 k-mesh, spin-polarised, 5 steps): 8 to 10 s each on 16 vCPUs (AMD EPYC).", "r²SCAN single point with band energies (7 atoms, 360 k-points, bands at 163 k-points): 13 s on 4 vCPUs (AMD EPYC).", "Together these used 16 vCPU-minutes."]}}